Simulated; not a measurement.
{"formula": "Sc2Pt2In", "space_group": "P4/mbm", "property": "electric field gradients and quadrupole couplings", "method": {"name": "r²SCAN", "program": "dft", "known_error": "These runs use's own PAW data, which differ from the ground state's."}, "notes": ["The gradients are for atoms at rest. Vzz is the tensor's principal value of largest size. A coupling is the size of eQVzz/h, for the isotope's tabulated quadrupole moment Q (Stone, IAEA, INDC(NDS)-0833, 2021).", "Spin–orbit coupling is left out, which can move the gradients at and beside Pt and In. In our tests it moved some heavy elements' by next to nothing, and Bi's in Bi₂Se₃ by over half.", "We haven't compared a gradient at Pt with measurement, so the known error doesn't cover it."], "caution": "Some of these results are doubtful; see the notes after them.", "values": {"sites": {"Sc": {"Vzz_1e21_V_per_m2": 3.75, "asymmetry": 0.11, "isotope": "45Sc", "quadrupole_coupling_size_MHz": 20.0, "highest_NQR_line_MHz": 4.28}, "Pt": {"Vzz_1e21_V_per_m2": 26.5, "asymmetry": 0.29, "Vzz_axis": "along c"}, "In": {"Vzz_1e21_V_per_m2": 10.5, "asymmetry": 0.0, "isotope": "115In", "quadrupole_coupling_size_MHz": 196, "highest_NQR_line_MHz": 32.7}}}, "structure": {"cell": {"a": 7.553, "c": 3.336}, "sites": [["Sc", "4g", 0.165, 0.665, 0], ["Pt", "4h", 0.3673, 0.8673, 0.5], ["In", "2b", 0, 0, 0.5]], "relaxed_in": "r²SCAN", "starting_structure": "a calculated one from the Alexandria database"}, "ground_state": {"method": "r²SCAN", "program": "dft", "energy_above_hull_meV_per_atom": 1, "magnetic_order": "none"}, "notes_on_the_results": {"notes": ["By Löwdin's projections in the DFT code, Pt's d orbitals hold 9.07 electrons, and dxy + dx²−y² − (dxz + dyz)/2 − dz² is 0.00, with z along the axis of Vzz. These counts move charge from anions to cations, so they compare only between sites with like neighbours, and to about 0.03 electron. A positive imbalance makes Vzz more positive, but uneven p orbitals, which aren't counted, often outweigh it.", "The gradient at Pt is what is left of large parts that cancel.", "At Sc and In, a coarser mesh of k-points may change the gradient by up to a quarter, or by 0.04 × 10²¹ V/m² where it is small."]}, "run_times": {"this_property": ["r²SCAN single point with electric field gradients (10 atoms, 2,106 k-points): 2.2 min on 4 vCPUs (Intel Xeon).", "r²SCAN single point with electric field gradients on a coarser k-mesh as a check (10 atoms, 980 k-points): 41 s on 4 vCPUs (Intel Xeon).", "r²SCAN single point (10 atoms, 450 k-points): 26 s on 4 vCPUs (AMD EPYC).", "Together these used 13 vCPU-minutes."]}}